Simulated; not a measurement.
{"formula": "MoO3", "space_group": "Pnma", "property": "relaxed structure and ground state", "method": {"name": "vdW-DF3-opt2", "program": "VASP 6.6.1", "in_general": "The crystal is relaxed with density functional theory in VASP, a plane-wave PAW code, using vdW-DF3-opt2, a nonlocal van der Waals functional, with spin. DFT starts from a learned potential's guess (PET-MAD or PET-OMat) where that lies near the starting structure, and from the starting structure too where the guess goes far. A few collinear magnetic orders are tried wherever a moment survives, and the relaxation keeps the starting symmetry unless such an order lowers it. All this is at 0 K, for perfectly ordered crystals, without zero-point energy, spin–orbit coupling or a Hubbard U. VASP gives the energies, forces and stresses, and our own optimiser moves the atoms and the cell, with the stress corrected for the finite cutoff."}, "values": {"volume_Å3_per_atom": 12.71, "density_g_per_cm3": 4.7, "formation_energy_eV_per_atom": -2.055, "band_gap_eV": 1.76, "least_direct_gap_eV": 2.64, "magnetic_order": "none"}, "structure": {"cell": {"a": 14.108, "b": 3.697, "c": 3.898}, "sites": [["Mo", "4c", 0.1031, 0.25, 0.0716], ["O", "4c", 0.0869, 0.25, 0.5199], ["O", "4c", 0.2218, 0.25, 0.0318], ["O", "4c", 0.4348, 0.25, 0.4988]], "relaxed_in": "vdW-DF3-opt2", "starting_structure": "a measured one from the Crystallography Open Database", "before_relaxation": {"space_group": "Pnma", "cell": {"a": 13.86, "b": 3.697, "c": 3.962}, "sites": [["Mo", "4c", 0.1013, 0.25, 0.085], ["O", "4c", 0.0881, 0.25, 0.5211], ["O", "4c", 0.2212, 0.25, 0.0348], ["O", "4c", 0.4361, 0.25, 0.5019]]}}, "measured": ["Measured at an unlisted temperature: a = 13.860 Å, b = 3.697 Å and c = 3.962 Å (Sitepu, Powder Diffraction, 2009; COD 9014987). The relaxed volume is 0.1% larger. In the measured cell, the relaxed fractional coordinates put every atom within 0.06 Å of its measured place."], "notes_on_the_results": {"notes": ["Relaxed MoO₃: space group Pnma, 16 atoms in the primitive cell, 12.71 Å³ per atom, 4.70 g/cm³", "Neighbours: Mo has 6 O at 1.68 to 2.39 Å [MoO₆ octahedron, uneven bonds, angles 73 to 105°]. O1 has 2 Mo at 1.76 and 2.16 Å (167° apart). O2 has 1 Mo at 1.68 Å. O3 has 3 Mo (2 at 1.95 and 1 at 2.39 Å, the nearest two 144° apart). The shortest Mo–Mo distance is 3.49 Å.", "The strongest bonds, judged by their lengths, form layers, and the shortest contact between those is O–O at 2.80 Å.", "Formation energy: −2.055 eV per atom, from bcc Mo (space group Im-3m) and O₂ molecules.", "Magnetism: no moments survive from a start with parallel spins.", "Band gap (vdW-DF3-opt2): 1.76 eV, indirect, from the zone-boundary point k = (0, 0.5, 0.5) to Γ. The least direct gap is 2.64 eV, at Γ. Here k is in the reciprocal axes of the conventional cell."]}, "run_times": {"this_calculation": ["VASP, vdW-DF3-opt2 single point (16 atoms, 24 k-points, spin-polarised, light settings): 44 s on 32 vCPUs (Intel Xeon).", "The learned potential PET-OMat, finite-difference Hessian to precondition DFT's relaxation, 2 runs (16 atoms): 6 to 11 s each on 4 vCPUs (AMD EPYC).", "VASP, vdW-DF3-opt2 relaxation, 2 runs (16 atoms): 2.4 min (24 k-points, 5 steps) and 3.1 min (112 k-points, 3 steps) on 32 vCPUs (AMD EPYC).", "VASP, vdW-DF3-opt2 single point with band energies (16 atoms, 50 k-points, bands at 75 k-points): 1.8 min on 32 vCPUs (AMD EPYC).", "Together these used 4.3 vCPU-hours."]}}